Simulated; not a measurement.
{"property": "capture of carriers at a defect's level", "host": "tetragonal SrTiO₃", "formula": "SrTiO3", "space_group": "I4/mcm", "defect": "Mg on a site of Ti", "symbol": "Mg_Ti", "level": "(-1/-2)", "series": ["Capture at the levels of Mg_Ti in tetragonal SrTiO₃", "Capture at the (-1/-2) level of Mg_Ti in tetragonal SrTiO₃, alone and with a neighbouring defect", "Capture at the (-1/-2) level of defects on a site of Ti in tetragonal SrTiO₃", "Capture at the (-1/-2) level of Mg on a cation's site, in several hosts"], "method": "Every value is calculated by DFT, and not measured, in our plane-wave PAW DFT code. Each is under its method's name: the screened hybrid HSE06; DD-r²SCAN, which is r²SCAN with a share of 1/ε∞ = 0.177 of unscreened exact exchange; the middle-range hybrid HISS; or plain r²SCAN, whose gap is too narrow. The cell has 130 sites, on r²SCAN's lattice, with one mean-value k-point and smooth cutoffs centred on 510 eV (HSE06 and HISS) and 540 eV (DD-r²SCAN and r²SCAN). Each charge's start came from a search of many sites, shapes and spins in r²SCAN and HSE06, on an earlier build. HSE06 relaxed those starts. To find two states that a downhill path joins, one charge's structure is then given the other charge and relaxed. Each method relaxed both states at those spins, and followed each along the line through the minima, with closed shells kept unpolarised. Lower electronic states were searched for at both minima's structures, and not at the other points. The points take a looser SCF tolerance than the default, which moved a test's energy by under 0.2 meV. Where the carrier leaves its orbital on the defect, the difference of the two curves is extended as a straight line. Levels have Kumagai and Oba's correction (Phys. Rev. B 89, 195205), and count from that method's own band edges. The ions beyond the cell are added, as a second vibration that a point charge displaces, to the relaxation energies, Huang–Rhys factors, light, barriers and cross-sections. Cross-sections follow Alkauskas, Yan and Van de Walle (Phys. Rev. B 90, 075202), on each method's anharmonic curves. All take HSE06's electron–phonon coupling with the bands within 26 meV of the edge, uncorrected for the cell's charge, and a point charge's Sommerfeld factor at HSE06's harmonic mean mass. That analysis is by our own code. There is no spin–orbit coupling, dispersion term, vibrational entropy or narrowing of the gap by vibrations.", "lab_check": {"result": "This kind missed most of the marks that were set before it was compared with measurements. Only its levels passed. The figures are HSE06's, mostly for Si, Ge and GaN, and no gate oxide or silicon nitride was checked.", "levels": "Passed in HSE06 and DD-r²SCAN, and missed in the other two. 55 of 57 were found, and missed by 0.13 eV on average (10% of the gap), and by up to 0.67. DD-r²SCAN's missed by 0.13, HISS's by 0.18 and r²SCAN's by 0.28. Differences within a host missed by 0.14 eV, which is 90% of their mean size, though those over 0.2 eV had the right sign in 93% of pairs. The only three in oxides (Ga₂O₃ and ZnO) were all about 0.4 eV too shallow (34 to 71% of their depth). HSE06's gaps of GaN and AlN are 8% too narrow, and the other hybrids' 5 to 16% too wide. Oxides' gaps may be further off.", "relaxation_energies": "Missed. 20 were too large by 0.17 eV on average (53% of the measured mean), as an offset and not a factor, and the other hybrids' were larger still. In GaN about 0.07 eV of that comes from how the measured ones are defined. Changes within a host were good to 28%, and those over 0.1 eV had the right sign in 96% of pairs. Ten phonon energies were 37% too low, largely as they leave out the ions beyond the cell.", "light": "Missed. All 16 energies were too low, by 0.45 eV on average (17%; DD-r²SCAN's missed by 12% and HISS's by 11%) and by up to 1.3 in ZnO, though changes over 0.2 eV within a host all had the right sign. Ten widths in GaN were within 11% on average, but their order was unreliable.", "cross_sections": "Missed badly. 30 of 44 got a value. The 16 that release under three times their relaxation energy were off by a median factor of 10, and by up to 10⁵. The other 14 were off by a median factor of about 6,000, and by up to 10¹⁰ or more, nearly all too low, as were all 7 at attractive centres.", "barriers": "Missed. The cross-sections' own had a value for only 11, which missed by 0.02 eV on average, or as much as their size. Of the 16 classical barriers on the curves, 8 were under 0.1 eV, and the rest were 0.12 to 2.3 eV. So a high barrier or a small cross-section here doesn't show that the real capture is slow."}, "known_error": "A random sample, of 69 levels of 25 defects, was repeated in HSE06 in a cell about twice as large, at one k-point. In gaps over 2 eV the levels moved by 0.3% of the gap on average, the relaxation energies by 1.5% of their mean and the barriers by 5% of theirs. In narrower gaps those were 1.3%, 7% and 27%, the last mostly in a few cases. Cross-sections typically moved under twofold, but at worst by over 10⁵ (in Ge). By the later, fuller set of those repeats, about one in nine distances between the minima, and one in seven Huang–Rhys factors, moved by 10% or more. Searching 26 crossings in all coordinates changed their barriers by about 20% of their mean, and lowered 5 by over 0.1 eV. In a small cell, VASP's HSE06 repeated 172 sums of the two relaxation energies to 0.3% of their mean in the wider gaps, and to 0.5% in the narrower. In one more it ended in another electronic state, and was 55% higher. A barrier that rests on an extended curve is rough. Searching 61 defects again, with three times the random moves, found a lower state at 7 of their 183 stable charges (4%).", "definitions": "Q is the mass-weighted distance along the straight line from the higher charge's minimum (x = 0) to the lower's (x = 1). A charge's relaxation energy is its energy at the other's structure above its own minimum. Its phonon energy is from the cell's curvature along Q about that minimum, and its Huang–Rhys factor counts the phonons in its relaxation. A barrier on the curves is the least classical energy at which the two states meet, with the carrier at its band's edge. Tunnelling or a crossing off the line can make a real activation energy far lower, and a repulsive centre's field adds to it. Marcus's is (released − λ)²/4λ, for the mean relaxation energy λ, where the two are within twofold. A capture is inverted if it releases more than the final charge's relaxation energy. Light's energies are vertical ones, between the level and that band's edge. They're given where they lie in the gap and both charges keep the carrier on the defect, and don't show that it glows. A width is at half height, for a Gaussian. It takes one vibration along the line for all those in the cell, and so is narrower than they would give wherever soft and stiff ones both take part. A cross-section is for direct capture by many phonons alone, into one final structure, and is the coefficient over √(3kT/m), with the density-of-states mass. It leaves out capture through excited or hydrogen-like states, other vibrations, Auger capture and light, so a real one can be far larger. The carrier is taken to be in its band, though many oxides trap holes by themselves. A host's atom between the sites, with an empty site beside it, has sometimes just swung aside by about 1 Å, with its bonds whole. A small v is a vacancy.", "notes_with_values_in_HSE06_unless_they_name_another_method": ["This host has a very soft polar vibration, so its values depend more than most on the cell and the lattice.", "Some of these results are doubtful; see the notes after them."], "band_gap_eV": {"HSE06": 3.35, "DD-r²SCAN": 3.75, "HISS": 4.06, "r²SCAN": 2.3}, "level_above_valence_band_eV": {"HSE06": 0.27, "DD-r²SCAN": 0.5, "HISS": 0.72}, "distance_between_the_minima_u½Å": {"HSE06": 2.71, "DD-r²SCAN": 2.96, "HISS": 3.03}, "longest_move_of_an_atom_Å": {"HSE06": 0.21, "DD-r²SCAN": 0.22, "HISS": 0.21}, "part_of_each_relaxation_energy_from_ions_beyond_the_cell_eV": 0.31, "states": [{"charge": -1, "net_spin_μB": 1, "structure_in_HSE06": "One Mg lies on a 6-fold site of Ti, with 6 O at 2.02 to 2.11 Å.", "relaxation_is_a_rough_one_from_an_extended_curve_in": "HSE06, DD-r²SCAN and HISS", "relaxation_energy_eV": {"HSE06": 1.05, "DD-r²SCAN": 1.09, "HISS": 1.34}, "phonon_energy_meV": {"HSE06": 31, "DD-r²SCAN": 30, "HISS": 34}, "Huang_Rhys_factor": {"HSE06": 27.0, "DD-r²SCAN": 29.0, "HISS": 34.0}}, {"charge": -2, "net_spin_μB": 0, "structure_in_HSE06": "One Mg lies on a 6-fold site of Ti, with 6 O at 2.04 to 2.05 Å.", "relaxation_energy_eV": {"HSE06": 1.43, "DD-r²SCAN": 1.32, "HISS": 1.49}, "phonon_energy_meV": {"HSE06": 36, "DD-r²SCAN": 33, "HISS": 35}, "Huang_Rhys_factor": {"HSE06": 35.0, "DD-r²SCAN": 34.0, "HISS": 37.0}}], "electron_capture": {"reaction": "Mg_Ti(-1) + e⁻ → Mg_Ti(-2)", "centre": "repulsive", "energy_released_eV": {"HSE06": 3.08, "DD-r²SCAN": 3.25, "HISS": 3.34}, "Marcus's_barrier_eV": {"HSE06": 0.69, "DD-r²SCAN": 0.86, "HISS": 0.65}, "emitted_light_eV": {"HSE06": 1.66, "DD-r²SCAN": 1.92, "HISS": 1.85}, "its_width_at_0_K_eV": {"HSE06": 0.65, "DD-r²SCAN": 0.57, "HISS": 0.59}, "direct_multiphonon_cross_section_at_300_K_cm²": {"HSE06": 4.4e-21}, "in_HSE06": {"coupling_eV_per_u½Å": 0.0074, "coupling_taken_at": "Mg_Ti(-1)", "Sommerfeld_factor_at_300_K": 0.83, "coefficient_at_300_K_cm³_per_s": 5.1e-14, "cross_section_cm²": {"150 K": 4.3e-22, "450 K": 3e-20}, "its_activation_energy_near_300_K_eV": 0.12}}, "hole_capture": {"reaction": "Mg_Ti(-2) + h⁺ → Mg_Ti(-1)", "centre": "attractive", "energy_released_eV": {"HSE06": 0.27, "DD-r²SCAN": 0.5, "HISS": 0.72}, "barrier_rests_on_an_extended_curve_in": "HSE06, DD-r²SCAN and HISS", "barrier_on_the_curves_eV": {"DD-r²SCAN": 0.09, "HISS": 0.09}, "Marcus's_barrier_eV": {"HSE06": 0.19, "DD-r²SCAN": 0.1, "HISS": 0.09}, "absorbed_light_that_frees_the_carrier_eV": {"HSE06": 1.7, "DD-r²SCAN": 1.83, "HISS": 2.21}, "doubts_on_the_cross_section": "An attractive centre often captures much faster through its hydrogen-like states.", "direct_multiphonon_cross_section_at_300_K_cm²": {"HSE06": 2.2e-18}, "in_HSE06": {"coupling_eV_per_u½Å": 0.0043, "coupling_taken_at": "Mg_Ti(-1)", "Sommerfeld_factor_at_300_K": 1.7, "coefficient_at_300_K_cm³_per_s": 1.4e-11, "cross_section_cm²": {"150 K": 3.4e-19, "450 K": 5.9e-18}, "its_activation_energy_near_300_K_eV": 0.07}}, "agreement_between_methods": {"the_level_lies": {"in the gap's lower half": "HSE06, DD-r²SCAN and HISS"}, "the_lower_barrier_on_the_curves_is": {"the hole's": "HSE06, DD-r²SCAN and HISS"}, "the_electron's_capture_is": {"inverted": "HSE06, DD-r²SCAN and HISS"}, "the_hole's_capture_is": {"not inverted": "HSE06, DD-r²SCAN and HISS"}, "range_of_λ_among_the_hybrids_as_percent_of_its_mean": 16}, "atoms_in_HSE06": {"orbital_that_takes_the_carrier": "By Löwdin's projections at x = 0.5 and one k-point, which can make like atoms differ, it has 35% on O7 (mostly p), 34% on O6 (mostly p) and 6% on O9 (mostly p), and 14% on the half of the atoms that is furthest from the defect.", "bonds_and_near_distances_that_change_most_Å_from_-1_to_-2": ["O6–O7 2.37 → 2.72", "O6–Sr8 3.016 → 2.810", "O7–Sr10 2.782 → 2.598", "Ti1–O8 1.873 → 2.041", "Sr7–O6 3.020 → 2.855", "O7–Sr9 2.903 → 2.753", "O7–Ti2 2.111 → 1.971"], "columns": "atom | place at x = 0, in Å from the defect's middle | move to x = 1, in Å | moments at x = 0 and 1, in μB | Bader charges likewise", "nearest_atoms": ["Mg1 | 0.00 0.00 0.00 | 0.01 -0.04 0.00 | 0.01 0.00 | 1.75 1.75", "O1 | -1.32 1.54 -0.03 | -0.01 -0.03 -0.02 | 0.00 0.00 | -1.36 -1.37", "O2 | 1.54 1.32 0.08 | -0.01 0.01 0.00 | 0.00 0.00 | -1.37 -1.37", "O3 | 1.27 -1.59 0.05 | 0.10 0.03 0.04 | 0.02 0.00 | -1.37 -1.38", "O4 | 0.07 0.00 -2.04 | 0.04 -0.01 -0.01 | 0.00 0.00 | -1.38 -1.38", "O5 | -0.07 -0.05 2.04 | -0.02 0.01 0.00 | 0.00 0.00 | -1.36 -1.37", "O6 | -1.67 -1.29 -0.03 | 0.15 -0.10 -0.02 | 0.47 0.00 | -1.13 -1.38", "Sr1 | 0.00 2.68 1.94 | 0.01 0.00 0.00 | 0.00 0.00 | 1.63 1.63", "Sr2 | 0.00 2.68 -1.97 | 0.00 -0.01 0.00 | 0.00 0.00 | 1.63 1.63", "Sr3 | 2.75 -0.07 1.94 | 0.01 0.00 -0.01 | 0.00 0.00 | 1.63 1.63", "Sr4 | 2.74 -0.06 -1.98 | 0.01 -0.02 0.01 | 0.00 0.00 | 1.63 1.63", "Sr5 | -2.75 -0.04 1.97 | 0.01 -0.02 -0.04 | 0.00 0.00 | 1.64 1.63", "Sr6 | -2.75 -0.04 -1.99 | 0.02 -0.02 0.03 | 0.00 0.00 | 1.64 1.63", "Sr7 | 0.01 -2.83 1.96 | -0.01 0.03 -0.05 | 0.00 0.00 | 1.63 1.63", "Sr8 | 0.01 -2.82 -2.01 | -0.01 0.02 0.06 | 0.00 0.00 | 1.63 1.63", "Ti1 | -2.74 -2.91 -0.06 | 0.01 0.16 0.02 | -0.02 0.00 | 2.38 2.39", "O7 | -4.04 -1.42 0.06 | -0.19 -0.09 0.03 | 0.43 0.00 | -1.13 -1.37", "Ti2 | -5.56 0.04 -0.04 | 0.01 -0.09 0.00 | 0.00 0.00 | 2.38 2.40", "O8 | -4.08 -4.20 0.11 | 0.00 -0.06 -0.01 | 0.01 0.00 | -1.35 -1.37", "Sr9 | -5.52 -2.83 -2.00 | 0.01 0.01 0.03 | 0.00 0.00 | 1.64 1.63", "Sr10 | -5.52 -2.83 1.94 | 0.01 0.00 -0.02 | 0.00 0.00 | 1.64 1.63", "O9 | -6.83 -1.37 -0.04 | -0.14 0.05 -0.02 | 0.04 0.00 | -1.35 -1.36"]}, "curves_in_HSE06": {"columns": "x | Q in u½Å | the cell's energy in eV above its own minimum, of Mg_Ti(-1) | of Mg_Ti(-2). Brackets mark a point that the curve leaves out, as one charge's electrons are changing their state there or before it, and a dash one that wasn't obtained.", "points": ["-1.50 | -4.07 | 2.632 | (6.976)", "-1.15 | -3.11 | 1.427 | (5.359)", "-0.79 | -2.14 | 0.626 | 3.675", "-0.44 | -1.18 | 0.176 | 2.325", "0.00 | 0.00 | 0.000 | 1.113", "0.25 | 0.68 | 0.049 | 0.623", "0.50 | 1.36 | 0.173 | 0.276", "0.75 | 2.03 | (0.299) | 0.069", "1.00 | 2.71 | (0.328) | 0.000", "1.35 | 3.67 | (0.468) | 0.141", "1.73 | 4.70 | – | 0.602", "2.11 | 5.74 | – | 1.403", "2.51 | 6.81 | – | 2.604"]}, "host_crystal": {"primitive_cell_Å": ["-5.5178 0.0000 0.0000", "0.0000 -5.5178 0.0000", "2.7589 2.7589 3.9129"], "supercell_matrix": [[-2, 1, 0], [-1, -1, 1], [2, 1, 3]], "nearest_image_Å": 12.3, "means_over_directions_in_r²SCAN": {"optical_permittivity": 5.65, "static_permittivity": 335.0, "mean_longitudinal_optical_phonon_meV": 91}, "masses_of_one_band_and_valley_in_HSE06": {"electron": {"density_of_states": 1.0, "harmonic_mean": 0.59}, "hole": {"density_of_states": 3.2, "harmonic_mean": 1.2}}}, "notes_on_the_results": {"notes_with_values_in_HSE06_unless_they_name_another_method": ["Mg_Ti(-1) is never the lowest charge (a negative U), by at least 0.37 eV: 0 and -2 are equal at 0.64 eV from the valence band's edge.", "In DD-r²SCAN and HISS an atom ended over 0.25 Å from its start, so the values are for another structure than HSE06's.", "In r²SCAN a carrier spread over the cell on relaxing, so there are no values.", "With no defect, this host traps two holes in HSE06 as an O–O bond, and this level is little deeper than that, if at all. ", "In the search for starts, HSE06's perfect cell of this host gained energy by distorting, and a defect's two charges may take unequal parts of that gain."]}, "run_times": ["HSE06 relaxation and search for lower electronic states in our DFT code, 3 runs (130 atoms): 26 to 28 s each on one H100.", "HSE06 in our DFT code: both charges' relaxations, the points of both curves, and the searches for lower electronic states (130 atoms): 179 s on one H100.", "HSE06 relaxation of the perfect supercell, and band edges in the primitive cell, in our DFT code (130 atoms): 22 s on one H100.", "HSE06 electron–phonon couplings with the band edges in our DFT code (130 atoms): 81 s on one H100.", "DD-r²SCAN in our DFT code: both charges' relaxations, the points of both curves, and the searches for lower electronic states (130 atoms): 254 s on one H100.", "DD-r²SCAN relaxation of the perfect supercell, and band edges in the primitive cell, in our DFT code (130 atoms): 32 s on one H100.", "HISS in our DFT code: both charges' relaxations, the points of both curves, and the searches for lower electronic states (130 atoms): 269 s on one H100.", "HISS relaxation of the perfect supercell, and band edges in the primitive cell, in our DFT code (130 atoms): 38 s on one H100.", "r²SCAN in our DFT code: both charges' relaxations, the points of both curves, and the searches for lower electronic states (130 atoms): 848 s on 32 vCPUs (AMD EPYC 9755).", "r²SCAN relaxation of the perfect supercell, and band edges in the primitive cell, in our DFT code (130 atoms): 18 s on 32 vCPUs (Intel Xeon)."]}